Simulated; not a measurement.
{"material": "amorphous SiO₂/largely crystalline HfO₂ with an oxide layer of 50% Ga and 50% Mo", "family": "dipole layers between amorphous silica and largely crystalline hafnia", "design": {"dopant": "Ga", "codopant": "Mo", "share": 50}, "added_cations_1e14_per_cm2": {"Ga": 3.63, "Mo": 3.63}, "method": "Learned potentials made this structure. NEP89 quenched the two films, and PET-MAD relaxed them, and then, with every mass set to 25 u, melted the middle of the stack at 5000 K, held it at 3200 K for 4.5 ps, cooled it to 1400 K in 9 ps and then to 100 K, and relaxed it. r²SCAN at 500 eV (PAW, Γ point, dipole correction) then relaxed it for up to 12 steps, towards 0.12 eV/Å. Atoms tagged 0 stayed where the potentials put them, and those tagged 2 moved as one body. The undoped stacks' and crystalline oxides' values were calculated beforehand in the DFT code, with the same PAW files. A threshold shift is the vacuum step of a blank, which is the same stack with a layer of HfO₂, less this stack's.", "check_against_measurements": "This method missed its check: for six elements, differences between mean shifts were 0.32 V off, where 0.25 was allowed and predicting no change gives 0.44. That supports a large change's direction, and not its size. The other quantities are unchecked. No measured shift was compared for Ga. No measured shift was compared for Mo.", "limits": "There is no silicon channel, gate metal or fixed charge, and the layer was put at the interface by hand. The potentials have no explicit long-range electrostatics. PET-MAD's energies favour large dipoles more than r²SCAN's do, so it probably exaggerates differences between layers. The slab's free faces can set its gap. The melt's height is fixed by an assumed volume for each oxide, which the added thickness mostly repeats.", "note": "This is one small glass. Its step scatters from glass to glass by 0.6 to 1.2 V, depending on the layer, so only the mean of many is a prediction. A state's shares are as the DFT code divides it among the atoms, and another division would give other shares.", "zero_of_the_shifts": "The blank only adds HfO₂ to HfO₂, which should shift nothing, yet its vacuum step lies 0.26 ± 0.05 V from that of the stack with no layer, for an unknown cause. So the zero of these shifts is unsure by about that much, and those from the blank were mostly more negative than the measured ones.", "threshold_shift_of_all_cells_V": {"mean": -0.004, "standard_error": 0.075, "cells": 128, "mean_from_the_stack_with_no_layer": 0.261}, "r2SCAN": {"vacuum_step_hafnia_less_silica_eV": -1.105, "slab_gap_eV": 2.548, "highest_filled_state_shares": {"O": 0.95, "Si": 0.0, "Hf": 0.04, "Mo": 0.0, "Ga": 0.01}, "lowest_empty_state_shares": {"O": 0.39, "Si": 0.0, "Hf": 0.03, "Mo": 0.57, "Ga": 0.0}, "threshold_shift_V": -0.749, "largest_force_left_eV_per_angstrom": 0.117, "dopants": {"Ga": {"effective_coordination_number": 3.85, "oxygen_bond_angstrom": 1.843, "share_of_its_oxygens_on_Si": 0.44, "share_of_its_oxygens_on_Hf": 0.5}, "Mo": {"effective_coordination_number": 3.84, "oxygen_bond_angstrom": 1.773, "share_of_its_oxygens_on_Si": 0.12, "share_of_its_oxygens_on_Hf": 0.62}}, "Si_O_Si_bridges": 44, "oxygens_on_one_Si": 8, "O_O_bonds": 0}, "structure_from_the_learned_potentials": {"cell_angstrom": [10.5, 10.5, 30.0], "elements": "O O O O O O O O O O Si O O Si O Si O Si Si Si O O Si O Si Si O O O O O O O O O Si Si Si Si O O O O Si Si Si Si O O O O O O Si O Si Si Si O Si Si O O O Si O O O O O O O Hf O O Hf O O O Hf Hf O Hf O Hf Hf Hf Hf O Hf O O Hf O O O Hf Hf Hf O O O O O O O O O O O O Hf Hf O Hf Hf O O O Hf O O Hf O O O O O Hf O O O O O O Hf O O Hf O O O O Hf O Mo O Ga O O O O O Mo O O O O O Ga O O O Ga O O Mo Ga Mo O", "tags": "00000010100110011001011100111000000101111111001101010010101110101011111111121122221111221121212211222221111222121122121111112121212212212211222211111111111111111111111111", "positions_angstrom": [[5.554, 1.892, 6.334], [6.562, 4.452, 5.826], [10.26, 9.547, 7.771], [0.335, 1.472, 8.89], [4.855, 10.169, 7.698], [3.696, 0.195, 5.358], [9.609, 4.58, 11.958], [0.95, 10.071, 5.444], [6.428, 7.236, 19.033], [6.982, 8.707, 7.799], [5.445, 3.518, 6.628], [1.645, 8.269, 12.157], [4.576, 1.805, 11.712], [2.313, 3.588, 6.262], [0.058, 5.784, 8.037], [3.398, 7.348, 9.609], [2.107, 7.169, 14.549], [0.138, 5.9, 6.422], [1.889, 1.726, 8.494], [5.278, 8.592, 11.502], [4.656, 7.613, 8.604], [2.501, 5.993, 9.326], [1.027, 7.836, 13.552], [8.176, 3.924, 9.727], [2.177, 0.62, 5.818], [10.296, 10.442, 9.1], [6.717, 5.006, 12.769], [2.712, 10.474, 11.57], [9.432, 2.134, 11.19], [8.821, 9.131, 5.741], [3.919, 3.954, 6.17], [5.776, 3.847, 8.218], [0.394, 7.495, 6.073], [2.238, 0.575, 7.426], [6.264, 9.827, 5.558], [5.783, 0.905, 12.317], [7.304, 8.705, 6.186], [3.041, 1.54, 11.347], [0.892, 5.555, 9.413], [10.294, 6.843, 13.201], [8.769, 0.121, 9.664], [6.24, 5.588, 10.236], [2.398, 8.624, 9.55], [2.694, 3.149, 13.7], [7.601, 5.665, 6.268], [6.919, 4.729, 9.022], [8.551, 0.756, 11.155], [5.226, 9.86, 12.49], [7.612, 5.646, 7.89], [4.02, 7.607, 11.11], [9.173, 5.46, 5.822], [8.982, 10.341, 12.414], [2.057, 3.175, 7.809], [10.387, 9.056, 6.229], [0.458, 9.84, 10.42], [5.102, 0.3, 6.214], [6.864, 6.174, 11.622], [5.566, 8.991, 8.564], [0.425, 4.046, 9.858], [1.847, 9.28, 10.936], [9.524, 3.623, 10.628], [7.103, 7.134, 5.731], [6.202, 7.498, 12.229], [1.957, 2.213, 5.395], [9.806, 6.18, 11.805], [1.336, 4.87, 5.912], [5.826, 9.273, 10.121], [8.36, 6.701, 11.36], [2.155, 2.527, 12.285], [0.316, 6.522, 10.587], [2.836, 1.782, 9.772], [6.975, 1.085, 11.25], [10.346, 3.16, 15.669], [1.298, 1.735, 20.942], [2.362, 4.459, 19.444], [1.25, 7.214, 23.11], [10.219, 3.995, 19.582], [8.237, 1.783, 20.907], [8.25, 5.848, 24.586], [10.0, 4.549, 24.215], [4.753, 1.965, 23.113], [4.753, 5.846, 24.582], [8.413, 2.999, 19.116], [6.426, 2.254, 19.131], [8.149, 8.301, 19.258], [9.844, 5.669, 20.559], [6.498, 9.798, 24.212], [6.503, 4.552, 24.213], [0.574, 0.047, 16.815], [6.606, 0.579, 20.434], [6.499, 8.325, 22.82], [5.426, 7.945, 16.765], [1.249, 1.963, 23.114], [3.176, 9.506, 16.752], [1.249, 8.654, 24.635], [8.248, 0.596, 24.589], [3.046, 5.918, 20.516], [10.151, 0.124, 20.485], [9.998, 9.8, 24.213], [3.001, 3.075, 22.828], [10.0, 3.075, 22.827], [8.247, 8.655, 24.632], [4.754, 3.405, 24.639], [3.371, 1.985, 14.579], [1.174, 6.631, 20.945], [3.814, 5.709, 16.224], [9.71, 9.487, 18.776], [4.747, 0.596, 24.585], [10.0, 8.325, 22.823], [3.0, 8.326, 22.823], [7.364, 5.911, 15.501], [8.25, 7.213, 23.108], [6.327, 5.796, 20.465], [7.155, 10.105, 18.375], [4.749, 7.214, 23.108], [3.001, 4.549, 24.215], [1.462, 9.748, 20.358], [1.251, 5.844, 24.583], [3.662, 4.466, 13.516], [5.18, 9.794, 17.606], [8.806, 2.315, 17.055], [5.797, 3.594, 15.39], [1.342, 2.845, 19.046], [9.582, 6.652, 18.797], [8.251, 3.406, 24.639], [8.134, 9.707, 20.76], [9.998, 5.796, 22.627], [7.946, 4.552, 20.406], [8.25, 1.963, 23.115], [1.094, 2.947, 17.137], [1.25, 3.403, 24.642], [2.993, 0.547, 22.628], [10.48, 1.641, 14.517], [3.0, 5.798, 22.628], [9.996, 0.547, 22.63], [3.018, 0.423, 20.516], [4.75, 8.654, 24.636], [6.497, 0.548, 22.628], [8.981, 0.303, 17.312], [4.738, 4.468, 20.613], [1.247, 0.595, 24.587], [6.502, 5.798, 22.625], [6.503, 3.076, 22.825], [2.999, 9.801, 24.213], [4.819, 1.625, 21.083], [4.743, 6.449, 17.559], [8.521, 3.651, 14.544], [5.096, 1.825, 15.09], [0.616, 9.18, 14.431], [5.507, 5.035, 18.292], [4.723, 10.078, 19.565], [5.346, 0.834, 16.546], [6.244, 1.455, 13.743], [7.028, 4.509, 14.526], [10.102, 5.426, 16.053], [1.505, 3.988, 14.564], [8.261, 7.026, 20.968], [8.6, 10.214, 15.531], [4.724, 6.997, 21.076], [2.746, 5.486, 14.722], [8.277, 7.787, 17.034], [8.031, 4.73, 17.784], [3.513, 6.974, 18.706], [9.541, 0.174, 14.075], [0.949, 7.853, 17.105], [9.977, 1.497, 19.037], [1.501, 9.183, 16.243], [4.734, 2.918, 19.645], [8.881, 6.121, 17.12], [3.232, 1.905, 19.073]]}, "structure_after_r2SCAN": {"cell_angstrom": [10.5, 10.5, 30.0], "elements": "O O O O O O O O O O Si O O Si O Si O Si Si Si O O Si O Si Si O O O O O O O O O Si Si Si Si O O O O Si Si Si Si O O O O O O Si O Si Si Si O Si Si O O O Si O O O O O O O Hf O O Hf O O O Hf Hf O Hf O Hf Hf Hf Hf O Hf O O Hf O O O Hf Hf Hf O O O O O O O O O O O O Hf Hf O Hf Hf O O O Hf O O Hf O O O O O Hf O O O O O O Hf O O Hf O O O O Hf O Mo O Ga O O O O O Mo O O O O O Ga O O O Ga O O Mo Ga Mo O", "tags": "00000010100110011001011100111000000101111111001101010010101110101011111111121122221111221121212211222221111222121122121111112121212212212211222211111111111111111111111111", "positions_angstrom": [[5.554, 1.892, 6.334], [6.562, 4.452, 5.826], [10.26, 9.547, 7.771], [0.335, 1.472, 8.89], [4.855, 10.169, 7.698], [3.696, 0.195, 5.358], [9.59, 4.565, 11.954], [0.95, 10.071, 5.444], [6.228, 7.071, 19.084], [6.982, 8.707, 7.799], [5.445, 3.518, 6.628], [1.645, 8.264, 12.179], [4.582, 1.768, 11.715], [2.313, 3.588, 6.262], [0.058, 5.784, 8.037], [3.405, 7.336, 9.616], [1.953, 7.189, 14.626], [0.138, 5.9, 6.422], [1.889, 1.726, 8.494], [5.285, 8.554, 11.513], [4.656, 7.613, 8.604], [2.489, 5.993, 9.334], [0.938, 7.837, 13.533], [8.162, 3.91, 9.731], [2.177, 0.62, 5.818], [10.296, 10.442, 9.1], [6.691, 4.934, 12.737], [2.694, 10.479, 11.609], [9.426, 2.118, 11.205], [8.821, 9.131, 5.741], [3.919, 3.954, 6.17], [5.776, 3.847, 8.218], [0.394, 7.495, 6.073], [2.238, 0.575, 7.426], [6.264, 9.827, 5.558], [5.763, 0.864, 12.365], [7.304, 8.705, 6.186], [3.036, 1.54, 11.358], [0.883, 5.546, 9.414], [10.225, 6.84, 13.166], [8.776, 0.112, 9.688], [6.206, 5.577, 10.22], [2.425, 8.626, 9.578], [2.593, 3.177, 13.706], [7.601, 5.665, 6.268], [6.919, 4.729, 9.022], [8.576, 0.719, 11.195], [5.212, 9.817, 12.506], [7.612, 5.646, 7.89], [4.025, 7.573, 11.118], [9.173, 5.46, 5.822], [9.059, 10.277, 12.41], [2.057, 3.175, 7.809], [10.387, 9.056, 6.229], [0.474, 9.833, 10.406], [5.102, 0.3, 6.214], [6.825, 6.131, 11.62], [5.566, 8.991, 8.564], [0.411, 4.039, 9.858], [1.852, 9.282, 10.954], [9.512, 3.601, 10.628], [7.103, 7.134, 5.731], [6.184, 7.451, 12.262], [1.957, 2.213, 5.395], [9.759, 6.161, 11.772], [1.336, 4.87, 5.912], [5.835, 9.243, 10.132], [8.313, 6.663, 11.314], [2.142, 2.546, 12.264], [0.292, 6.514, 10.58], [2.835, 1.759, 9.776], [7.004, 1.034, 11.359], [10.231, 3.021, 15.711], [1.103, 1.513, 20.99], [2.147, 4.266, 19.511], [1.054, 6.97, 23.165], [10.022, 3.766, 19.664], [8.068, 1.554, 20.934], [8.053, 5.604, 24.641], [9.804, 4.305, 24.27], [4.556, 1.721, 23.168], [4.556, 5.602, 24.637], [8.234, 2.806, 19.129], [6.239, 2.064, 19.191], [7.972, 8.095, 19.309], [9.65, 5.456, 20.612], [6.302, 9.554, 24.267], [6.306, 4.308, 24.268], [0.428, -0.188, 16.861], [6.42, 0.37, 20.48], [6.302, 8.081, 22.875], [5.25, 7.801, 16.823], [1.053, 1.719, 23.169], [3.019, 9.299, 16.804], [1.052, 8.41, 24.69], [8.052, 0.352, 24.644], [2.839, 5.722, 20.564], [9.95, -0.068, 20.532], [9.802, 9.556, 24.268], [2.805, 2.831, 22.884], [9.804, 2.831, 22.882], [8.051, 8.411, 24.687], [4.557, 3.161, 24.694], [3.282, 2.024, 14.584], [0.974, 6.419, 21.017], [3.582, 5.614, 16.307], [9.535, 9.278, 18.837], [4.55, 0.352, 24.64], [9.804, 8.081, 22.878], [2.804, 8.082, 22.878], [7.338, 5.78, 15.448], [8.053, 6.969, 23.163], [6.122, 5.595, 20.491], [6.994, 9.933, 18.393], [4.553, 6.97, 23.163], [2.805, 4.305, 24.27], [1.266, 9.545, 20.414], [1.054, 5.6, 24.638], [3.481, 4.547, 13.527], [5.026, 9.654, 17.631], [8.667, 2.125, 17.07], [5.686, 3.546, 15.391], [1.152, 2.642, 19.094], [9.417, 6.44, 18.853], [8.055, 3.162, 24.694], [7.928, 9.489, 20.81], [9.801, 5.552, 22.682], [7.744, 4.359, 20.401], [8.054, 1.719, 23.17], [0.954, 2.771, 17.184], [1.053, 3.159, 24.697], [2.796, 0.303, 22.683], [10.42, 1.507, 14.584], [2.804, 5.554, 22.684], [9.799, 0.303, 22.684], [2.82, 0.209, 20.572], [4.553, 8.41, 24.691], [6.301, 0.304, 22.684], [8.842, 0.103, 17.338], [4.542, 4.256, 20.653], [1.051, 0.351, 24.642], [6.305, 5.554, 22.68], [6.306, 2.832, 22.88], [2.802, 9.557, 24.268], [4.628, 1.408, 21.139], [4.557, 6.318, 17.633], [8.411, 3.472, 14.535], [4.975, 1.777, 15.143], [0.478, 9.136, 14.433], [5.318, 4.887, 18.336], [4.546, 9.898, 19.588], [5.129, 0.706, 16.565], [6.156, 1.419, 13.81], [6.952, 4.384, 14.491], [9.986, 5.268, 16.118], [1.356, 3.932, 14.588], [8.073, 6.81, 21.018], [8.515, 10.058, 15.534], [4.536, 6.78, 21.13], [2.541, 5.469, 14.794], [8.133, 7.627, 17.091], [7.877, 4.561, 17.786], [3.322, 6.809, 18.791], [9.526, 0.018, 14.119], [0.789, 7.644, 17.139], [9.801, 1.286, 19.059], [1.364, 8.959, 16.27], [4.54, 2.701, 19.704], [8.738, 5.958, 17.152], [3.033, 1.704, 19.136]]}, "run_times": ["melt and quench of 2 cells with the learned potential PET-MAD, 64 runs (170 atoms): 2,516 to 6,238 s each on 4 vCPUs (AMD EPYC, Intel Xeon).", "r²SCAN relaxation, 128 runs (170 atoms): 104 to 777 s each on 16 vCPUs (AMD EPYC, Intel Xeon).", "HSE06 single point, 4 runs (170 atoms): 717 to 987 s each on 16 vCPUs (AMD EPYC, Intel Xeon)."]}